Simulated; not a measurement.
{"formula": "MgPd5Pt6", "space_group": "Immm", "property": "orbital make-up of the electronic states", "method": {"name": "r²SCAN, with Löwdin's projections of the states", "program": "our DFT code", "known_error": "In our tests on 61 crystals, our DFT code and VASP agreed within 0.05 eV on a centre and 1 point on a share nine times in ten, but another choice of orbitals often changes a share by 10 to 60% of itself, and typically moves a centre by 0.1 eV, or by 0.3 for an early metal's d and 0.7 for a metal's p."}, "notes": ["Our DFT code projects the states on free atoms' orbitals, made orthogonal by Löwdin's method, and our own script averages over energy, so counts and shares are approximate.", "A shell's centre is the mean energy of the middle 80% of its filled states, over all its element's atoms, and its marks are the means around their 10% and 90% points. Its count includes its share of the bonds, so a formally empty shell has one too.", "Energies are from the Fermi level, and states are counted down to −12 eV. A shell may have gaps between its marks, so its centre is a mean and needn't be a level. Weight in a distant band can pull a mark far out, and the centre too.", "Densities of states are of both spins, and are converged to about 5%, except beside narrow peaks and in dips. Those at the Fermi level are averaged over about 0.1 eV, so beside a steep edge they take in its tail.", "The rest of the states lies in shells that aren't named, such as most elements' outer s, or in no orbital, as between the atoms. Most metals' empty p shells aren't projected on, so their neighbours' counts and shares take in part of that weight.", "These states are calculated without spin–orbit coupling, which would split Pt 5d."], "values": {"filled_shells": {"Pd 4d": {"electrons_per_atom": 9.3, "centre_eV": -2.79, "lower_mark_eV": -5.2, "upper_mark_eV": -0.6}, "Pt 5d": {"electrons_per_atom": 9.0, "centre_eV": -3.09, "lower_mark_eV": -5.4, "upper_mark_eV": -0.6}}, "states_at_the_fermi_level_per_eV_per_atom": 1.49, "mean_states_per_eV_per_atom_in_ranges_from_the_fermi_level": {"−1.5 to 0 eV": 1.4, "−0.3 to 0 eV": 1.52, "0 to 0.3 eV": 1.04, "0 to 1.5 eV": 0.47}, "shares_at_the_fermi_level_percent": {"Pt 5d": 54, "Pd 4d": 40, "the rest": 6}, "states_at_the_fermi_level_per_eV_per_atom_of_its_element": {"Pd 4d": 1.42, "Pt 5d": 1.61}}, "structure": {"cell": {"a": 3.897, "b": 7.937, "c": 11.71}, "sites": [["Mg", "2a", 0, 0, 0], ["Pd", "2d", 0.5, 0, 0.5], ["Pd", "4i", 0, 0, 0.3336], ["Pd", "4j", 0.5, 0, 0.1627], ["Pt", "4h", 0, 0.2502, 0.5], ["Pt", "8l", 0, 0.2498, 0.1663]], "relaxed_in": "r²SCAN", "starting_structure": "a calculated one from the Alexandria database"}, "ground_state": {"method": "r²SCAN", "program": "our DFT code", "energy_above_hull_meV_per_atom": 22, "magnetic_order": "none"}, "notes_on_the_results": {"notes": ["Within 1.5 eV of the Fermi level the density of states, per eV and atom and averaged over about 0.1 eV, is highest (1.57) at the lower end of that range. Within 1.5 eV of the Fermi level it is lowest (0.25) at the upper end of that range."]}, "run_times": {"this_property": ["Our DFT code, r²SCAN single point with density of states (12 atoms, 10×10×10 k-mesh, 19×19×19 k-mesh for the density of states): 95 s on 16 vCPUs (AMD EPYC)."]}}